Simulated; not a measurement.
{"formula": "SiP", "space_group": "Cmc2_1", "property": "relaxed structure and ground state", "method": {"name": "vdW-DF-cx", "program": "VASP 6.6.1", "in_general": "The crystal is relaxed with density functional theory in VASP, a plane-wave PAW code, using vdW-DF-cx, a nonlocal van der Waals functional, with spin. DFT starts from a learned potential's guess (PET-MAD or PET-OMat) where that lies near the starting structure, and from the starting structure too where the guess goes far. A few collinear magnetic orders are tried wherever a moment survives, and the relaxation keeps the starting symmetry unless such an order lowers it. All this is at 0 K, for perfectly ordered crystals, without zero-point energy, spin–orbit coupling or a Hubbard U. VASP gives the energies, forces and stresses, and our own optimiser moves the atoms and the cell, with the stress corrected for the finite cutoff."}, "structure": {"cell": {"a": 3.516, "b": 20.51, "c": 13.411}, "sites": [["Si", "4a", 0, 0.0597, 0], ["Si", "4a", 0, 0.171, 0.0425], ["Si", "4a", 0, 0.2019, 0.6167], ["Si", "4a", 0, 0.2044, 0.4419], ["Si", "4a", 0, 0.4324, 0.9261], ["Si", "4a", 0, 0.435, 0.1011], ["P", "4a", 0, 0.0003, 0.6456], ["P", "4a", 0, 0.1138, 0.3448], ["P", "4a", 0, 0.2311, 0.8973], ["P", "4a", 0, 0.3108, 0.6478], ["P", "4a", 0, 0.3443, 0.198], ["P", "4a", 0, 0.4588, 0.3948]], "relaxed_in": "vdW-DF-cx", "starting_structure": "a measured one from the Crystallography Open Database", "before_relaxation": {"space_group": "Cmc2_1", "cell": {"a": 3.526, "b": 20.563, "c": 13.666}, "sites": [["Si", "4a", 0, 0.06, 0], ["Si", "4a", 0, 0.1707, 0.0422], ["Si", "4a", 0, 0.2019, 0.6147], ["Si", "4a", 0, 0.2048, 0.443], ["Si", "4a", 0, 0.4326, 0.9279], ["Si", "4a", 0, 0.4358, 0.0994], ["P", "4a", 0, 0.0003, 0.6423], ["P", "4a", 0, 0.1138, 0.3497], ["P", "4a", 0, 0.231, 0.9001], ["P", "4a", 0, 0.3104, 0.6447], ["P", "4a", 0, 0.3445, 0.1928], ["P", "4a", 0, 0.4588, 0.3975]]}}, "values": {"volume_Å3_per_atom": 20.15, "density_g_per_cm3": 2.43, "formation_energy_eV_per_atom": -0.147, "band_gap_eV": 1.06, "least_direct_gap_eV": 1.25, "magnetic_order": "none"}, "measured": ["Measured at an unlisted temperature: a = 3.526 Å, b = 20.563 Å and c = 13.666 Å (Li et al., CrystEngComm, 2017; COD 7229436). The relaxed volume is 2.4% smaller. In the measured cell, the relaxed fractional coordinates put every atom within 0.07 Å of its measured place."], "notes_on_the_results": {"notes": ["Relaxed SiP: space group Cmc2_1, 24 atoms in the primitive cell, 20.15 Å³ per atom, 2.43 g/cm³", "Neighbours: Si1, Si2, Si3, Si4, Si5 and Si6 have 3 P at 2.27 to 2.31 Å and 1 Si at 2.34 to 2.35 Å [SiP₃, with angles of 101, 109 and 116°]. P1, P2, P3, P4, P5 and P6 have 3 Si at 2.27 to 2.31 Å.", "The strongest bonds, judged by their lengths, form layers, and the shortest contact between those is P–P at 3.53 Å.", "Formation energy: −0.147 eV per atom, from Si (space group Fd-3m) and black P (space group Cmce; measured enthalpies usually start from red P or else from white P, which lies higher).", "Magnetism: no moments survive from a start with parallel spins.", "Band gap (vdW-DF-cx): 1.06 eV, indirect, from a point near k = (0.05, 0, 0) to a point near k = (0.36, 0.93, 0). The least direct gap is 1.25 eV, at a point near k = (0, 0.22, 0). Here k is in the reciprocal axes of the conventional cell."]}, "run_times": {"this_calculation": ["VASP, vdW-DF-cx single point (24 atoms, 10 k-points, spin-polarised, light settings): 46 s on 32 vCPUs (Intel Xeon).", "The learned potential PET-OMat, finite-difference Hessian to precondition DFT's relaxation, 3 runs (24 atoms): 11 to 12 s each on 4 vCPUs (Intel Xeon), summing to 34 s.", "VASP, vdW-DF-cx relaxation, 3 runs (24 atoms): from 87 s (10 k-points, 3 steps) to 4.0 min (10 k-points, 8 steps) on 32 vCPUs, summing to 8.7 min.", "VASP, vdW-DF-cx single point with band energies (24 atoms, 20 k-points, bands at 120 k-points): 2.9 min on 32 vCPUs (Intel Xeon).", "Together these used 6.6 vCPU-hours."]}}